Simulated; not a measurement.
{"formula": "SrMg3(P2O7)2", "space_group": "P2_1/c", "property": "band gap", "method": {"name": "HSE06, without phonons or spin–orbit coupling, but for the values that name the coupling", "program": "dft"}, "structure": {"cell": {"a": 7.48, "b": 7.68, "c": 9.501, "beta": 112.17}, "sites": [["Sr", "2a", 0, 0, 0], ["Mg", "2b", 0.5, 0, 0], ["Mg", "4e", 0.3157, 0.124, 0.4719], ["P", "4e", 0.1046, 0.0586, 0.7015], ["P", "4e", 0.3873, 0.7048, 0.194], ["O", "4e", 0.0981, 0.5203, 0.8074], ["O", "4e", 0.1271, 0.1794, 0.5841], ["O", "4e", 0.1799, 0.6302, 0.1771], ["O", "4e", 0.2337, 0.1174, 0.8641], ["O", "4e", 0.3442, 0.6231, 0.6111], ["O", "4e", 0.4712, 0.5771, 0.1129], ["O", "4e", 0.4964, 0.711, 0.3648]], "relaxed_in": "r²SCAN", "starting_structure": "a guess, made by putting other elements into another crystal's structure, and relaxing or resizing it with learned potentials"}, "values": {"band_gap_eV": 7.31, "gap_type": "direct", "valence_top_at": "Γ", "conduction_bottom_at": "Γ", "least_direct_gap_eV": 7.31, "band_gap_with_spin_orbit_eV": 7.31}, "ground_state": {"method": "r²SCAN", "program": "dft", "energy_above_hull_meV_per_atom": 0, "band_gap_eV": 6.14, "magnetic_order": "none"}, "notes_on_the_results": {"notes": ["Spin–orbit coupling doesn't change the gap in r²SCAN on this structure, and so is taken not to change HSE06's."], "on_the_method": {"known_error": "In our tests on 19 crystals other than halides to which it gave over 6 eV, HSE06 missed the measured gap, mostly an edge of absorption, by 0.65 eV on average, and was usually too narrow."}}, "run_times": {"this_property": ["HSE06 single point with band energies (44 atoms, 12 k-points, bands at 6 k-points): 39 s on 16 vCPUs (AMD EPYC).", "r²SCAN+SOC single point with band energies (44 atoms, 3×3×3 k-mesh, with a search for the band edges over many further k-points): 45 s on 16 vCPUs (AMD EPYC).", "Together these used 22 vCPU-minutes.", "Of these, the runs added for a study of the band edges with spin–orbit coupling (methods run: r²SCAN+SOC) used 12 vCPU-minutes.", "A calculation may also rest on runs that weren't added for it."]}}